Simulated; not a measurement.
{"formula": "Ti2V2Co", "space_group": "I4/mmm", "property": "electric field gradients and quadrupole couplings", "method": {"name": "r²SCAN", "program": "dft", "known_error": "In our tests on 74 crystals, none a known magnet or with a U, 83 quadrupole couplings lay typically 10% from the measured ones, but small ones can be far off, and in four salts with nearly degenerate d orbitals Fe's Mössbauer splittings were mostly 1.6 to 3 times too large."}, "notes": ["The gradients are for atoms at rest. Vzz is the tensor's principal value of largest size. A coupling is the size of eQVzz/h, for the isotope's tabulated quadrupole moment Q (Stone, IAEA, INDC(NDS)-0833, 2021).", "The gradients are those of the magnetic state, whose order, uneven filling of the orbitals or slight distortion can give a site a gradient or an asymmetry that the structure's symmetry forbids. Where it makes a site's atoms differ, the largest is given. An NQR line leaves out the hyperfine field of that order, which would split it.", "The remaining notes are on the crystal's structure and ground state.", "r²SCAN puts the magnetic metals Cr, Fe and Co too low in energy beside many of their compounds, so one that has been made can seem unstable, most of all where that element is among its competing phases.", "r²SCAN can give a metal moments that are too large, or that the real one lacks, and can choose the wrong order."], "caution": "Some of these results are doubtful; see the notes after them.", "values": {"sites": {"Ti": {"Vzz_1e21_V_per_m2": -0.58, "asymmetry": 0.0, "isotope": "49Ti", "quadrupole_coupling_size_MHz": 3.46, "highest_NQR_line_MHz": 0.741}, "V": {"Vzz_1e21_V_per_m2": 3.27, "asymmetry": 0.0, "Vzz_axis": "along c", "isotope": "51V", "quadrupole_coupling_size_MHz": 4.11, "highest_NQR_line_MHz": 0.881}, "Co": {"Vzz_1e21_V_per_m2": -3.26, "asymmetry": 0.0, "isotope": "59Co", "quadrupole_coupling_size_MHz": 33.1, "highest_NQR_line_MHz": 7.09}}}, "structure": {"cell": {"a": 3.028, "c": 15.175}, "sites": [["Ti", "4e", 0, 0, 0.4024], ["V", "4e", 0, 0, 0.2071], ["Co", "2a", 0, 0, 0]], "relaxed_in": "r²SCAN", "starting_structure": "a calculated one from the Alexandria database"}, "ground_state": {"method": "r²SCAN", "program": "dft", "energy_above_hull_meV_per_atom": 18, "magnetic_order": "antiferromagnetic", "kind_of_order_is_decided_in_this_method": false}, "notes_on_the_results": {"notes": ["By Löwdin's projections, V's d orbitals hold 4.08 electrons, and dxy + dx²−y² − (dxz + dyz)/2 − dz² is +0.06, with z along the axis of Vzz. These counts move charge from anions to cations, so they compare only between sites with like neighbours, and to about 0.03 electron. A positive imbalance makes Vzz more positive, but uneven p orbitals, which aren't counted, often outweigh it.", "At Ti and Co, a coarser mesh of k-points may change the gradient by up to a quarter, or by 0.04 × 10²¹ V/m² where it is small.", "The remaining notes are on the crystal's structure and ground state.", "The magnetic order is undecided, since the lowest states are too close to rank with confidence."]}, "run_times": {"this_property": ["r²SCAN single point with electric field gradients, 2 runs (10 atoms, spin-polarised): 42 s (1,350 k-points) and 49 s (2,888 k-points) on 16 vCPUs (AMD EPYC).", "r²SCAN single point (10 atoms, 800 k-points, spin-polarised): 35 s on 16 vCPUs (AMD EPYC).", "Together these used 34 vCPU-minutes."]}}